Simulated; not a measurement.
{"formula": "Mg2GeO4", "space_group": "Imma", "property": "lattice thermal conductivity", "of": {"temperature_K": 300}, "method": {"name": "the phonons' Boltzmann equation with three-phonon, four-phonon and isotope scattering, and wave-like tunnelling between branches, on forces from r²SCAN", "program": "The DFT code, phono3py 4.13 and FourPhonon 1.3, with our own scripts for the force constants", "known_error": "In our test of r²SCAN near 300 K on 44 crystals that are bonded in three dimensions, it lay typically 13% above single crystals' measured values and 50% above polycrystals', and one in ten was off by a factor of 2."}, "notes": ["The conductivity is a mean over directions, for the perfect lattice as it is at 0 K, whether or not that survives to this temperature.", "The force constants were fitted to the forces in 100 randomly displaced supercells, with Born charges found by perturbation theory with r²SCAN.", "The strongest bonds set the cubic forces' share, which says little of a loosely held atom.", "The carriers' medians are weighted by the heat that each mode carries, and that of the free path needn't be the product of the other two. These medians follow whichever modes still carry the heat, so more scattering can raise them.", "Branches are counted from the lowest at each wavevector.", "The phonons' mesh has 630 wavevectors, and a listed mode's share of the heat is that of all its equivalent wavevectors together. The modes nearest Γ also stand for the longer waves that the mesh misses, so their shares, and those of the lowest frequencies, depend on the mesh.", "Tunnelling between branches is in the conductivity, and is left out of the shares of the heat and of the medians.", "The crystal is taken as perfectly ordered, and any mixing of its elements on one kind of site, as in a solid solution, would usually lower the conductivity, and greatly if their masses differ widely.", "An element's sites are numbered in the order in which the structure lists them.", "Wavevectors q are in the reciprocal axes of the conventional cell.", "The remaining notes are on the crystal's structure and ground state.", "The gap in r²SCAN is typically 20 to 30% too narrow, by our tests."], "values": {"conductivity_W_per_m_K": 20, "conductivity_by_axis_W_per_m_K": {"a": 18, "b": 23, "c": 20}, "isotopically_pure_conductivity_W_per_m_K": 21, "conductivity_in_100_nm_grains_W_per_m_K": 10, "conductivity_by_axis_within_one_100_nm_grain_W_per_m_K": {"a": 9.1, "b": 12, "c": 9.7}, "frequency_below_which_heat_is_carried_in_100_nm_grains_cm-1": {"50%": 119, "90%": 321}, "percent_of_heat_by_the_lowest_three_branches_in_100_nm_grains": 72, "lattice_thermal_diffusivity_mm2_per_s": 7.2, "isochoric_heat_capacity_MJ_per_m3_K": 2.85, "heat_carriers": {"median_free_path_nm": 96, "median_speed_km_per_s": 4.7, "median_lifetime_ps": 18, "percent_of_heat_capacity_that_carries_half_the_heat": 0.67}, "frequency_below_which_heat_is_carried_cm-1": {"50%": 85, "90%": 220}, "percent_of_heat_by_frequency_cm-1": {"0 to 50": 19, "50 to 100": 40, "100 to 150": 24, "150 to 200": 5, "200 to 250": 3, "250 to 300": 2, "300 to 350": 2, "over 350": 4}, "percent_of_heat_by_branch": {"1": 26, "2": 36, "3": 23, "4": 2, "5": 1, "6": 2, "7 to 42": 9}, "modes_that_carry_the_most_heat": [{"branch": 3, "at": "q = (1/7, 0, 0)", "equivalent_wavevectors": 2, "frequency_cm-1": 64, "speed_km_per_s": 7.6, "lifetime_ps": 61, "percent_of_heat": 3.4}, {"branch": 2, "at": "q = (1/7, 1/9, 1/5)", "equivalent_wavevectors": 8, "frequency_cm-1": 67, "speed_km_per_s": 5.2, "lifetime_ps": 41, "percent_of_heat": 2.9}, {"branch": 2, "at": "q = (1/7, 1/9, 0)", "equivalent_wavevectors": 4, "frequency_cm-1": 53, "speed_km_per_s": 5.2, "lifetime_ps": 67, "percent_of_heat": 2.7}, {"branch": 2, "at": "q = (0, 1/9, 0)", "equivalent_wavevectors": 2, "frequency_cm-1": 33, "speed_km_per_s": 5.2, "lifetime_ps": 150, "percent_of_heat": 2.6}, {"branch": 1, "at": "q = (0, 0, 1/5)", "equivalent_wavevectors": 2, "frequency_cm-1": 40, "speed_km_per_s": 5.0, "lifetime_ps": 110, "percent_of_heat": 2.6}, {"branch": 2, "at": "q = (1/7, 0, 0)", "equivalent_wavevectors": 2, "frequency_cm-1": 41, "speed_km_per_s": 5.0, "lifetime_ps": 100, "percent_of_heat": 2.4}, {"branch": 3, "at": "q = (0, 0, 1/5)", "equivalent_wavevectors": 2, "frequency_cm-1": 60, "speed_km_per_s": 7.4, "lifetime_ps": 47, "percent_of_heat": 2.4}, {"branch": 3, "at": "q = (0, 1/9, 1/5)", "equivalent_wavevectors": 4, "frequency_cm-1": 86, "speed_km_per_s": 8.2, "lifetime_ps": 24, "percent_of_heat": 2.3}], "heat_capacity_weighted_anharmonic_linewidth_percent_of_frequency": 1.2, "cubic_forces_at_classical_thermal_displacements_percent_of_harmonic": 14, "four_phonon_percent_of_heat_carrying_phonons_scattering": 3, "tunnelling_percent_of_conductivity": 3}, "structure": {"cell": {"a": 5.891, "b": 5.871, "c": 8.355}, "sites": [["Mg", "4c", 0.25, 0.25, 0.25], ["Mg", "4e", 0, 0.25, 0.6396], ["Ge", "4a", 0, 0, 0], ["O", "8h", 0, 0.0141, 0.2208], ["O", "8i", 0.2221, 0.25, 0.0007]], "relaxed_in": "r²SCAN", "starting_structure": "a guess, made by putting other elements into another crystal's structure, and relaxing or resizing it with learned potentials"}, "ground_state": {"method": "r²SCAN", "program": "dft", "energy_above_hull_meV_per_atom": 52, "magnetic_order": "none"}, "notes_on_the_results": {"notes": ["The conductivity would be 3% higher without four-phonon scattering, and unchanged in the relaxation-time approximation.", "Our own correction for the longest sound waves, which phono3py's mesh samples poorly, gives 16% of the conductivity.", "The grains' walls are taken to scatter every phonon. The conductivity in grains includes 0.56 W/(m K) of tunnelling, which was calculated again with the walls' scattering added to the modes' widths. The values by axis within one grain include tunnelling.", "By the fitted force constants, the lowest optical mode at Γ is 156 cm⁻¹, moving the atoms mostly along a, with 89% of its kinetic energy on Ge; and the lowest mode of the waves that double the cell, at q = (1/2, 0, 1/2), is 101 cm⁻¹, moving the atoms mostly along b, with 61% of its kinetic energy on Ge, 26% on O (15% on O2 and 11% on O1) and 14% on Mg. A mode can be low because its atoms are heavy, so these shares needn't show which atom is held most loosely.", "A separate calculation of its harmonic spectrum, by frozen waves, found no imaginary mode at its own wavevectors.", "The remaining notes are on the crystal's structure and ground state.", "The crystal lies 52 meV per atom above another structure of this formula, a measured one (COD 9010486) in space group Fd-3m."]}, "run_times": {"this_property": ["Drawing of randomly displaced supercells: 2 s on 4 vCPUs (AMD EPYC).", "r²SCAN single point, 22 runs: from 9 s (42 atoms, 9 k-points) to 23 s (56 atoms, 2×2×2 k-mesh) on 4 vCPUs (AMD EPYC), summing to 5.6 min.", "r²SCAN single point, 82 runs: from 6 s (70 atoms, 6 k-points) to 19 s (70 atoms, 12 k-points) on 16 vCPUs (AMD EPYC), summing to 13 min.", "r²SCAN DFPT permittivity and Born charges with their ground state (14 atoms, 72 k-points, further k-points of its own for the field's response): 11 s on 16 vCPUs (AMD EPYC).", "phono3py and FourPhonon, phonon Boltzmann transport with three-phonon scattering and randomly sampled four-phonon processes, after a fit of force constants to given forces (14 atoms, 630 three-phonon q-points): 4.8 min on 16 vCPUs (AMD EPYC).", "Together these used 5.1 vCPU-hours."]}}